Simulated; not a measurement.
{"series": "A free film of polar orthorhombic (Pca2₁) Hf0.5Zr0.5O2 with (100) faces, 8 layers of cations thick, bare", "what_changes": "the strain", "about": "These values are gathered from the members' own records, and the series may have further members that aren't given here. A pair of members is compared in the methods that have both. The methods disagree on it if two put it in opposite orders, each by more than any stated margin, and it's otherwise too close to tell if one is within that margin. Signs are counted likewise. A percentage is null where the mean size is within the margin. Agreement between methods doesn't show that they're right.", "quantities": [{"quantity": "the film's energy over the compound's usual crystal, in meV per cation", "methods_and_checks": ["Single points, in VASP unless another code is named, on r²SCAN+rVV10 structures that the learned potential PET-MAD searched, at 0 K with static nuclei. One-shot HSE06 is HSE06's energy and levels on r²SCAN+rVV10's orbitals, without self-consistency. r²SCAN+rVV10's bare surface energies, as means over Wulff shapes, against 17 measured on oxides, nearly all by calorimetry on powders: 28% off on average (our mark is 25%), and 7 are too large in size; the changes between them are 79% off (mark 50%), and 37 of 49 go the right way. This missed our marks. The measurements disagree too: monoclinic ZrO2 has 3.45 J/m² by its heat of solution (Radha et al., 2009), and 1.93 by that of adsorbing water (Drazin and Castro, 2015). r²SCAN+rVV10's shifts of the outer atoms, against 18 from diffraction on TiO2, Al2O3, MgO and ZnO: 64% off on average (our mark is 40%), and 12 are too large in size; 16 of 18 have the right sign. This missed our marks. A search with twice the effort, from another seed, found a lower form, by over 0.02 J/m², in 0 of 40 bare films that keep their phase. The largest gain was 0.00 J/m², or 0% of their mean surface energy. The records give the forms so found, but a film with no such start may have missed as much."], "members": [{"member": "at its crystal's own lattice", "r²SCAN+rVV10": 413.2, "r²SCAN": 374.8, "PBEsol": 363.6, "LDA": 407.2, "one-shot HSE06": 356.2, "HSE06": 356.0}, {"member": "with its lattice free", "note": "It has left its phase, as it was cut. The levels' k-mesh misses the film's lowest empty level, so its electron affinity and gap aren't given.", "r²SCAN+rVV10": 342.7, "r²SCAN": 305.8, "PBEsol": 289.4, "LDA": 325.9, "one-shot HSE06": 288.2, "HSE06": 287.7}], "agreement": {"margin": 3.0, "all methods": {"on_each_member's_sign": {"agree": 2, "disagree": 0}, "on_each_pair's_order": {"agree": 1, "disagree": 0}}, "r²SCAN against r²SCAN+rVV10": {"on_each_member's_sign": {"agree": 2, "disagree": 0}, "on_each_pair's_order": {"agree": 1, "disagree": 0}, "mean_difference": -37.6, "mean_absolute_difference_as_percent_of_the_mean_size": 10.0, "mean_absolute_difference_in_changes_between_members_as_percent_of_their_mean_size": 2.1}, "PBEsol against r²SCAN+rVV10": {"on_each_member's_sign": {"agree": 2, "disagree": 0}, "on_each_pair's_order": {"agree": 1, "disagree": 0}, "mean_difference": -51.4, "mean_absolute_difference_as_percent_of_the_mean_size": 13.6, "mean_absolute_difference_in_changes_between_members_as_percent_of_their_mean_size": 5.2}, "LDA against r²SCAN+rVV10": {"on_each_member's_sign": {"agree": 2, "disagree": 0}, "on_each_pair's_order": {"agree": 1, "disagree": 0}, "mean_difference": -11.4, "mean_absolute_difference_as_percent_of_the_mean_size": 3.0, "mean_absolute_difference_in_changes_between_members_as_percent_of_their_mean_size": 15.3}, "one-shot HSE06 against r²SCAN+rVV10": {"on_each_member's_sign": {"agree": 2, "disagree": 0}, "on_each_pair's_order": {"agree": 1, "disagree": 0}, "mean_difference": -55.8, "mean_absolute_difference_as_percent_of_the_mean_size": 14.8, "mean_absolute_difference_in_changes_between_members_as_percent_of_their_mean_size": 3.5}, "HSE06 against r²SCAN+rVV10": {"on_each_member's_sign": {"agree": 2, "disagree": 0}, "on_each_pair's_order": {"agree": 1, "disagree": 0}, "mean_difference": -56.1, "mean_absolute_difference_as_percent_of_the_mean_size": 14.8, "mean_absolute_difference_in_changes_between_members_as_percent_of_their_mean_size": 3.1}}}, {"quantity": "the vacuum's level beside the polarisation's negative face, over that beside its positive one, in eV", "methods_and_checks": ["Single points, in VASP unless another code is named, on r²SCAN+rVV10 structures that the learned potential PET-MAD searched, at 0 K with static nuclei. One-shot HSE06 is HSE06's energy and levels on r²SCAN+rVV10's orbitals, without self-consistency. It hasn't been checked against measurements. A search with twice the effort, from another seed, found a lower form, by over 0.02 J/m², in 0 of 40 bare films that keep their phase. The largest gain was 0.00 J/m², or 0% of their mean surface energy. The records give the forms so found, but a film with no such start may have missed as much."], "members": [{"member": "at its crystal's own lattice", "r²SCAN+rVV10": 0.3, "r²SCAN": 0.3, "PBEsol": 0.27, "LDA": 0.26}, {"member": "with its lattice free", "note": "It has left its phase, as it was cut. The levels' k-mesh misses the film's lowest empty level, so its electron affinity and gap aren't given.", "r²SCAN+rVV10": 0.0, "r²SCAN": 0.0, "PBEsol": 0.0, "LDA": 0.0}], "agreement": {"margin": 0.05, "all methods": {"on_each_member's_sign": {"agree": 1, "disagree": 0, "too_close_to_tell": 1}, "on_each_pair's_order": {"agree": 1, "disagree": 0}}, "r²SCAN against r²SCAN+rVV10": {"on_each_member's_sign": {"agree": 1, "disagree": 0, "too_close_to_tell": 1}, "on_each_pair's_order": {"agree": 1, "disagree": 0}, "mean_difference": 0.0, "mean_absolute_difference_as_percent_of_the_mean_size": 0.0, "mean_absolute_difference_in_changes_between_members_as_percent_of_their_mean_size": 0.0}, "PBEsol against r²SCAN+rVV10": {"on_each_member's_sign": {"agree": 1, "disagree": 0, "too_close_to_tell": 1}, "on_each_pair's_order": {"agree": 1, "disagree": 0}, "mean_difference": -0.015, "mean_absolute_difference_as_percent_of_the_mean_size": 10.0, "mean_absolute_difference_in_changes_between_members_as_percent_of_their_mean_size": 10.0}, "LDA against r²SCAN+rVV10": {"on_each_member's_sign": {"agree": 1, "disagree": 0, "too_close_to_tell": 1}, "on_each_pair's_order": {"agree": 1, "disagree": 0}, "mean_difference": -0.02, "mean_absolute_difference_as_percent_of_the_mean_size": 13.3, "mean_absolute_difference_in_changes_between_members_as_percent_of_their_mean_size": 13.3}}}]}